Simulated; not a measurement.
{"formula": "Sm4GaSbS9", "space_group": "Aea2", "property": "relaxed structure and formation energy", "method": {"name": "r²SCAN", "program": "our DFT code", "known_error": "On compounds of trivalent lanthanides with 4f in the core in our tests, it missed measured volumes by 1.5% and five formation enthalpies by 0.1 eV per atom on average. Its competing phases and elements may have used any of our builds. Put on one zero, their energies agreed within 0.13 meV per atom in nine of ten, but about one magnetic run in fifty ended in another state."}, "notes": ["A learned potential took the relaxation's first steps, and DFT finished it. No distortion of lower symmetry was looked for, except any that an order of spins or orbitals brings, so the crystal may be unstable against one.", "The values with spin–orbit coupling rest on a further run, with no atom moved. All the others leave it out.", "The hull is built from a list of measured and predicted phases of these elements, in the same method. Most of those were relaxed by a learned potential and then loosely by DFT, which in a few left the potential's cell as it was.", "A label such as Sm1 counts that element's sites, in the structure's order.", "Our list of phases has no other structure of this formula, so none was compared.", "Sm is calculated as trivalent, with its 4f electrons held in the core, so their moment and levels are left out. Its PAW file is pslibrary's, regenerated with an added f projector that was set by agreement with VASP.", "Holding 4f in the core leaves false steps in formation energy from one lanthanide to the next. The energy above the hull mostly cancels these steps. A frozen 4f shell overstates the lanthanides' contraction. In our r²SCAN tests against measured cells, insulators' volumes were typically 2% too large with Pr or Nd and 1 to 2% too small with Dy to Tm, against 0.5% too large with Y, La or Lu. Sm's empty 4f level may really lie below the conduction band, and narrow the gap.", "The gap in r²SCAN is usually too narrow, unless a real 4f level lies inside it.", "Its values with spin–orbit coupling are our DFT code's without it, plus the changes that VASP finds in r²SCAN, since our DFT code can't add it with our PAW files that hold 4f electrons in the core."], "structure": {"cell": {"a": 13.695, "b": 14.084, "c": 14.335}, "sites": [["Sm", "8b", 0.1, 0.1726, 0], ["Sm", "8b", 0.1042, 0.1105, 0.45], ["Sm", "8b", 0.1836, 0.1663, 0.7178], ["Sm", "8b", 0.1864, 0.391, 0.4904], ["Ga", "8b", 0.0917, 0.3956, 0.2271], ["Sb", "8b", 0.1137, 0.4218, 0.7636], ["S", "4a", 0, 0, 0.0067], ["S", "4a", 0, 0, 0.6375], ["S", "8b", 0.0081, 0.1922, 0.8203], ["S", "8b", 0.0692, 0.2533, 0.5752], ["S", "8b", 0.0806, 0.0927, 0.2533], ["S", "8b", 0.1001, 0.4094, 0.9342], ["S", "8b", 0.1883, 0.303, 0.1328], ["S", "8b", 0.1986, 0.4863, 0.3133], ["S", "8b", 0.2454, 0.2332, 0.3853], ["S", "8b", 0.2473, 0.0581, 0.0702]], "relaxed_in": "r²SCAN", "before_relaxation": {"source": "a measured one from the Crystallography Open Database", "space_group": "Aea2", "cell": {"a": 13.64, "b": 13.983, "c": 14.166}, "sites": [["Sm", "8b", 0.101, 0.1722, 0], ["Sm", "8b", 0.1038, 0.1119, 0.4441], ["Sm", "8b", 0.1811, 0.1655, 0.7157], ["Sm", "8b", 0.1855, 0.391, 0.4881], ["Ga", "8b", 0.0925, 0.395, 0.2263], ["Sb", "8b", 0.1131, 0.421, 0.7585], ["S", "4a", 0, 0, 0.0058], ["S", "4a", 0, 0, 0.6374], ["S", "8b", 0.0054, 0.195, 0.8206], ["S", "8b", 0.068, 0.2527, 0.5737], ["S", "8b", 0.0819, 0.0933, 0.2454], ["S", "8b", 0.0998, 0.4109, 0.9306], ["S", "8b", 0.1901, 0.3033, 0.1315], ["S", "8b", 0.1982, 0.4878, 0.3125], ["S", "8b", 0.2464, 0.2344, 0.3826], ["S", "8b", 0.2498, 0.0571, 0.0682]]}}, "values": {"formation_energy_eV_per_atom": -1.812, "energy_above_hull_meV_per_atom": 0, "band_gap_eV": 2.57, "gap_is_direct": false, "least_direct_gap_eV": 2.61, "density_g_per_cm3": 5.2, "volume_Å3_per_atom": 23.04, "magnetic_order_without_4f_moments": "none", "formation_energy_with_spin_orbit_eV_per_atom": -1.805, "band_gap_with_spin_orbit_eV": 2.52, "least_direct_gap_with_spin_orbit_eV": 2.55, "dimensions_of_bonding": 3, "is_polar": true, "nearest_neighbours_Å": {"Ga–S": 2.28, "Sb–S": 2.45, "Sm–S": 2.74}, "neighbours": {"Sm1": "7 S (6 at 2.76 to 2.91 and 1 at 3.47 Å) [1 more S at 3.81 Å]", "Sm2": "7 S (6 at 2.74 to 2.85 and 1 at 3.42 Å) [2 more S at 3.68 to 3.77 Å]", "Sm3": "8 S (6 at 2.76 to 2.89 and 2 at 3.43 to 3.62 Å)", "Sm4": "7 S at 2.75 to 3.04 Å [1 more S at 3.80 Å]", "Ga": "4 S (1 at 2.28, 2 at 2.30 and 1 at 2.32 Å) [GaS₄ tetrahedron, angles 105 to 113°]", "Sb": "4 S at 2.45 to 2.82 Å [SbS₄, all to one side, with angles of 81 to 161°]", "S1": "4 Sm (2 at 2.79 and 2 at 2.99 Å)", "S2": "2 Ga at 2.32 Å (113° apart) and 4 Sm (2 at 3.42 and 2 at 3.62 Å)", "S3": "1 Ga at 2.28 Å and 2 Sm at 2.84 and 2.88 Å", "S4, S9 and S10": "4 Sm at 2.74 to 2.85 Å", "S5": "2 Sb at 2.45 and 2.67 Å and 2 Sm at 2.85 and 3.43 Å", "S6": "1 Sb at 2.46 Å and 4 Sm (3 at 2.82 to 3.04 and 1 at 3.47 Å)", "S7": "1 Ga at 2.30 Å and 3 Sm (1 at 2.88, 1 at 2.91 and 1 at 2.94 Å)", "S8": "1 Ga at 2.30 Å, 1 Sb at 2.82 Å and 2 Sm at 2.88 and 2.89 Å"}, "shortest_distances_of_other_pairs_Å": {"Sm–Sb": 3.77, "Sb–Sb": 3.81, "Ga–Ga": 3.87, "Sm–Ga": 3.87}, "lowest_mixture_of_other_formulas": [{"formula": "Sm3GaS6", "space_group": "Cmc2_1", "share_of_atoms": 0.667, "formation_energy_eV_per_atom": -2.023, "structure_is_by_analogy": true}, {"formula": "SmSb3S6", "space_group": "P2_1/m", "share_of_atoms": 0.222, "formation_energy_eV_per_atom": -0.834, "structure_is_from": "OQMD"}, {"formula": "Sm2S3", "space_group": "Pnma", "share_of_atoms": 0.111, "formation_energy_eV_per_atom": -2.403, "structure_is_from": "the Materials Project"}], "energy_above_that_mixture_meV_per_atom": -10}, "measured": ["Measured at an unlisted temperature: a = 13.640 Å, b = 13.983 Å and c = 14.166 Å (Chen et al., Journal of the American Chemical Society, 2011; COD 4105840). The relaxed volume is 2.3% larger. In the measured cell, the relaxed fractional coordinates put every atom within 0.08 Å of its measured place.", "Measured: band gap 2.23 eV (orthorhombic).", "Measured: density 5.317 g/cm³ (orthorhombic, calculated from X-ray cell).", "Measured: density 5.317 g/cm³ (orthorhombic, single crystal, X-ray density).", "Measured: optical gap 2.23 eV (orthorhombic).", "Measured: volume 22.52 Å³/atom (293 K, diffraction)."], "notes_on_the_results": {"notes": ["Through its 7 to 8 S, each Sm shares faces with 1 to 2 Sm, edges with 4 to 6 Sm, 0 to 2 Ga and 0 to 2 Sb, and corners with 3 to 6 Sm, 1 to 2 Ga and 0 to 1 Sb. Through its 4 S, Ga shares edges with 2 Sm, and corners with 7 Sm, 1 Ga (Ga–S–Ga 113°) and 1 Sb. Through its 4 S, Sb shares edges with 4 Sm and 1 Sb, and corners with 2 Sm and 1 Ga.", "The formation energy is relative to rhombohedral Sm, α-Ga, rhombohedral Sb and orthorhombic S₈.", "The relaxed crystal is itself among the listed phases, one from the Materials Project, and the Materials Project or the COD lists a sample in its space group.", "No moments survive from a start with parallel spins.", "The band gap is indirect, from a point near k = (0.33, 0, 0) to the zone-boundary point k = (0, 0, 1). The least direct gap lies at the zone-boundary point k = (0, 0, 1). Here k is in the reciprocal axes of the conventional cell.", "In VASP's r²SCAN, the gap with spin–orbit coupling is 2.52 eV, against 2.57 eV without it."]}, "run_times": {"relaxation_and_ground_state": ["The learned potential PET-OMat, first guess at the structure, which DFT may not use (60 atoms): 10 s on 4 vCPUs (AMD EPYC).", "Our DFT code, r²SCAN single point, 2 runs (60 atoms): 49 s (32 k-points) and 50 s (8 k-points, spin-polarised) on 16 vCPUs.", "Our DFT code, r²SCAN relaxation (60 atoms, 8 k-points, 7 steps): 64 s on 16 vCPUs (AMD EPYC).", "Our DFT code, r²SCAN single point with band energies, 4 runs (60 atoms, 8 k-points): from 81 s (bands at 8 k-points) to 3.2 min (bands at 27 k-points) on 16 vCPUs, summing to 8.9 min."]}}